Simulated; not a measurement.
{"material": "amorphous Si₇₀Zr₂₁B₉ oxynitride with 16% N", "nominal_atomic_percent": {"B": 3.2, "N": 10.31, "O": 54.11, "Si": 24.91, "Zr": 7.47}, "how_its_cells_were_made": "The learned potential PET-MAD-S 1.6 cooled 6 melts of about 103 atoms (starting temperature 4200 to 4400 K) at 110 to 120 K/ps, with its pressure corrected to DFT's, to 45% of their starting temperature, and then to 300 K in a few ps. VASP, in r²SCAN+rVV10 without spin, then relaxed each glass's atoms and volume at 0 K. Springs kept the hot anions from pairing. So fast a quench leaves more disorder than a real glass has, and the composition may really crystallise or unmix.", "cells": 6, "density": {"method": "The volume that VASP's r²SCAN+rVV10 gave after the learned potential's quench.", "known_error": "It was 4% from the measured density (root mean square) in 45 oxide glasses and dense films.", "g_per_cm3": 2.99}, "thermal_conductivity": {"method": "Calculated by the harmonic theory of Allen and Feldman, in r²SCAN+rVV10 without spin, by our plane-wave PAW DFT code. That relaxed each cell's atoms again at its volume, to 0.003 eV/Å, and found its force constants by perturbation theory, at 500 eV and Γ. They were interpolated to 4×4×4 wavevectors, with the long-ranged forces of the Born charges. A mode's diffusivity sums its couplings to the others by the heat flux, and we gave that sum's delta function a Gaussian's standard deviation of 1.4 to 1.5 meV, which is four spacings of the lower half of the modes. The modes have Bose–Einstein statistics, and the structure is frozen at every temperature. Anharmonicity, the long free paths of sound waves, any electrons' heat and a film's interfaces are left out.", "known_error": "It usually reads low, and it failed its check on films. For about 55 bulk oxide glasses at room temperature, it gave a median 0.8 of the measured value, and 0.65 to 1.1 for eight in ten. About a quarter of those were measured as diffusivities, which we multiplied by our own heat capacities. For 19 oxide and nitride films the median was 0.8 too, but that range was 0.5 to 1.6, and it predicted the changes between one laboratory's films no better than assuming none. In–Zn and In–Ga–Zn oxides read 0.45 to 0.75, and no oxide of Hf or Zr could be checked. Other temperatures are nearly unchecked, and the cold values can be much lower still, as Si₃N₄'s was at 100 K.", "numerical_tests": "In tests on three to fourteen oxide cells each, other k-points, a higher cutoff or HSE06 moved the value at 300 K by under 2%. Twice the atoms moved Al₂O₃'s by 2%, and SiO₂'s by −1 ± 8%. VASP's force constants, with our own sum, agreed within 3% in two cells.", "at_300_k_w_per_m_k": 0.775, "its_standard_error_over_the_cells": 0.02, "by_cell_at_300_k_w_per_m_k": {"1": 0.824, "2": 0.712, "3": 0.769, "4": 0.808, "5": 0.778, "6": 0.762}, "thermal_diffusivity_at_300_k_mm2_per_s": 0.413, "by_temperature_w_per_m_k": {"100 K": 0.384, "150 K": 0.534, "200 K": 0.639, "250 K": 0.717, "300 K": 0.775, "400 K": 0.857, "500 K": 0.909, "600 K": 0.943}}, "minimum_thermal_conductivity": {"method": "Cahill and Pohl's formula, for comparison, with the speeds of sound from Voigt's averages of VASP's r²SCAN+rVV10 elastic constants. For those a learned potential proposed how the ions follow a strain.", "known_error": "For about 75 oxides and nitrides, the value at 300 K was a median 1.0 times the measured one, and 0.7 to 1.6 for eight in ten. Such cells' Young's moduli average about a fifth under the measured ones, so the speeds are probably a tenth low.", "longitudinal_and_transverse_speeds_km_per_s": [5.82, 3.4], "at_300_k_w_per_m_k": 1.1, "at_high_temperature_w_per_m_k": 1.2}, "thermodynamics": {"method": "Our harmonic sums over the same r²SCAN+rVV10 modes of our DFT code, at constant volume.", "known_error": "They weren't checked against measurements. They leave out anharmonicity, expansion, the glass transition and the configurational entropy.", "heat_capacity_j_per_g_k": {"100 K": 0.222, "150 K": 0.351, "200 K": 0.46, "250 K": 0.551, "300 K": 0.627, "400 K": 0.742, "500 K": 0.818, "600 K": 0.87}, "vibrational_entropy_at_300_k_j_per_k_and_mole_of_atoms": 14.3, "zero_point_energy_mev_per_atom": 100.0}, "vibrations": {"method": "Our sums over the same harmonic r²SCAN+rVV10 modes and Allen–Feldman diffusivities of our DFT code, with the cells pooled. A participation ratio is 1 where all atoms share a mode's energy equally.", "known_error": "They weren't checked against measurements. In four cells of various glasses, VASP's wavenumbers agreed within about 5 cm⁻¹ (root mean square). So small a cell describes the lowest band poorly, and overstates a localised mode's participation ratio.", "columns": ["per cent of the modes", "their mean diffusivity in mm²/s", "per cent of the conductivity at 300 K", "their mean participation ratio at Γ", "per cent of the infrared intensity at Γ, by the Born charges of every cell"], "by_wavenumber_per_cm": {"0 to 100": [5.3, 0.82, 17.2, 0.32, 0.2], "100 to 200": [12.5, 0.591, 28.1, 0.4, 1.1], "200 to 300": [13.1, 0.453, 21.0, 0.42, 2.8], "300 to 400": [12.5, 0.344, 13.6, 0.44, 4.9], "400 to 500": [10.7, 0.287, 8.5, 0.4, 9.3], "500 to 600": [7.9, 0.225, 4.1, 0.31, 6.0], "600 to 700": [6.4, 0.196, 2.3, 0.24, 5.3], "700 to 800": [5.5, 0.181, 1.5, 0.26, 5.6], "800 to 900": [6.3, 0.144, 1.1, 0.18, 12.2], "900 to 1000": [6.3, 0.166, 0.9, 0.16, 19.3], "1000 to 1100": [6.8, 0.229, 1.0, 0.18, 17.6], "1100 to 1200": [3.9, 0.258, 0.5, 0.12, 7.9], "1200 to 1300": [1.7, 0.114, 0.1, 0.06, 3.8], "1300 to 1400": [0.8, 0.075, 0.0, 0.03, 2.8], "1400 to 1500": [0.3, 0.09, 0.0, 0.02, 1.4]}}, "dielectric_response": {"method": "Perturbation theory in r²SCAN+rVV10 by our DFT code, on a shifted 2×2×2 mesh, with the ions' part from the harmonic modes at Γ. One soft mode can dominate that part in a cell, so these are medians over every cell.", "known_error": "These weren't themselves checked against measurements. In 356 oxide cells both constants were a median 2% above those of a method in VASP, whose static constant erred by about 25% against measured oxides. That one was 1.6 to 1.8 times too high for five of nine films with much La or Zr, and only 0.4 to 0.6 of the four highest measured constants, those of Nb₂O₅, SrTa₂O₆, LaLuO₃ and a bismuth borate.", "electronic_dielectric_constant": 2.94, "static_dielectric_constant": 6.98, "mean_born_charges_e": {"B": 2.14, "N": -2.2, "O": -1.86, "Si": 3.35, "Zr": 4.37}}, "run_times": ["r²SCAN+rVV10 relaxation, perturbation theory with a field and Allen–Feldman sums in our DFT code, 6 runs (101 to 104 atoms): 473 to 559 s each on 16 vCPUs (AMD EPYC)."]}